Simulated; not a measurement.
{"formula": "Cs8Au3HBr4", "space_group": "R-3m", "property": "Mössbauer parameters", "of": {"nucleus": "197Au"}, "method": {"name": "r²SCAN+rVV10", "program": "dft", "known_error": "Those of linear gold(I) were 11 to 38% too small, and those of square-planar gold(III) up to 1.9 mm/s off, most of all where the measured one is near zero."}, "notes": ["Spin–orbit coupling is left out, which can move the gradients at and beside Au. In our tests it moved some heavy elements' by next to nothing, and Bi's in Bi₂Se₃ by over half.", "Where the asymmetry is near 1, the signs and Vzz's axis say little.", "The line was fitted to shifts from −1.47 to +2.45 mm/s, so one outside that range may be further off.", "The remaining notes are on the crystal's structure and ground state.", "In our tests on compounds of Rh, Ir, Pd, Pt or Au with oxygen or a halogen, the gap in r²SCAN+rVV10 was typically 30 to 50% narrower than HSE06's, which may itself be too wide."], "structure": {"cell": {"a": 10.042, "c": 24.769}, "sites": [["Cs", "6c", 0, 0, 0.2496], ["Cs", "18h", 0.1609, 0.8391, 0.58], ["Au", "9d", 0.5, 0, 0.5], ["H", "3b", 0, 0, 0.5], ["Br", "3a", 0, 0, 0], ["Br", "9e", 0.5, 0, 0]], "relaxed_in": "r²SCAN+rVV10", "starting_structure": "a calculated one from the Alexandria database"}, "values": {"sites": {"Au": {"isomer_shift_mm_per_s": null, "quadrupole_splitting_mm_per_s": -0.1, "Vzz_1e21_V_per_m2": -0.83, "asymmetry": 0.88, "Vzz_axis": "at 47° to its shortest bond (to Cs)"}}}, "ground_state": {"method": "r²SCAN+rVV10", "program": "dft", "energy_above_hull_meV_per_atom": 76, "magnetic_order": "none"}, "notes_on_the_results": {"notes": ["The parameters are for atoms at rest. Velocities are for the γ ray of 77.3 keV. The splitting has the sign of eQVzz, for the ground level's tabulated quadrupole moment Q of +547 mb (Stone, IAEA, INDC(NDS)-0833, 2021).", "At Au the isomer shift comes out as +8.97 mm/s.", "By Löwdin's projections in the DFT code, Au's d orbitals hold 9.82 electrons, and dxy + dx²−y² − (dxz + dyz)/2 − dz² is 0.00, with z along the axis of Vzz. These counts move charge from anions to cations, so they compare only between sites with like neighbours, and to about 0.03 electron. A positive imbalance makes Vzz more positive, but uneven p orbitals, which aren't counted, often outweigh it.", "The isomer shift is against a source in Pt, from the density at the nucleus by a straight line that is fitted to the measured shifts of 12 sites. It misses those by nearly a fifth of their range, so the shift isn't given as a value."]}, "run_times": {"this_property": ["r²SCAN+rVV10 single point with electric field gradients (16 atoms, 4×4×4 k-mesh): 55 s on 4 vCPUs (Intel Xeon).", "r²SCAN+rVV10 single point (16 atoms, 4×4×4 k-mesh): 70 s on 4 vCPUs (Intel Xeon).", "Together these used 8.3 vCPU-minutes."]}}